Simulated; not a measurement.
{"formula": "CaAgScF6", "space_group": "P4_2nm", "property": "Seebeck coefficient against doping and temperature", "of": {"carriers": "electrons"}, "method": {"name": "Boltzmann equation at a constant relaxation time, on r²SCAN's bands with spin–orbit coupling", "program": "The DFT code and BoltzTraP2 26.3.1", "known_error": "In our only tests with gaps over 1 eV in r²SCAN, on three oxides and TiCoSb, whose gaps reach 2.2 eV, it fell short of all 14 measured coefficients, typically by a third. Our checks add no k-points between the lines that a note describes, so a value can occasionally be off by several times what they show, above all where many bands cross near an edge, as in a supercell."}, "notes": ["Each mass is that of one parabolic band with as many electrons and the same conductivity or Seebeck coefficient.", "The values without an axis are for grains of all orientations side by side.", "While one sign of carrier conducts, the coefficient depends on how the relaxation time changes with energy, and not on its length. The second set of values has scattering in proportion to the density of states, which in doped crystals missed measurements by more, nearly always falling short, and sometimes had the wrong sign.", "The highest power factor is sought among the dopings of 10¹⁷ to 10²¹ per cm³ that give the coefficient the carriers' own sign, and leave the Fermi level within 0.5 eV of the gap.", "Doping only moves the Fermi level in the static crystal's bands, which is crude at 10²¹ per cm³. Phonon drag and polarons are left out, and whether the crystal can be so doped or so heated isn't calculated.", "The remaining notes are on the crystal's structure and ground state.", "r²SCAN puts Cu's and Ag's filled d levels too high, so such a compound's gap is typically 1 to 2 eV too narrow, and can close."], "values": {"net_doping_per_cm3": [1e+18, 1e+19, 1e+20, 1e+21], "seebeck_coefficient_microvolt_per_K": {"300 K": [-444, -250, -90, -20], "600 K": [-534, -337, -155, -41], "900 K": [-588, -390, -201, -60]}, "seebeck_coefficient_with_scattering_by_density_of_states_microvolt_per_K": {"300 K": [-399, -208, -62, -4], "600 K": [-486, -290, -115, -14], "900 K": [-537, -340, -154, -23]}, "seebeck_coefficient_by_axis_microvolt_per_K": {"a": {"300 K": [-443, -250, -90, -22], "600 K": [-534, -337, -155, -43], "900 K": [-588, -390, -201, -63]}, "c": {"300 K": [null, -250, -90, null], "600 K": [-534, -337, -155, null], "900 K": [-588, -390, -201, null]}}, "conductivity_over_relaxation_time_1e18_per_ohm_m_s": {"300 K": [0.041, 0.41, 3.9, 33], "600 K": [0.04, 0.39, 3.9, 32], "900 K": [0.038, 0.38, 3.7, 32]}, "conductivity_over_relaxation_time_by_axis_1e18_per_ohm_m_s": {"a": {"300 K": [0.041, 0.41, 4.0, 33], "600 K": [0.04, 0.4, 3.9, 32], "900 K": [0.038, 0.38, 3.8, 32]}, "c": {"300 K": [null, 0.4, 3.9, null], "600 K": [0.039, 0.39, 3.8, null], "900 K": [0.038, 0.38, 3.7, null]}}, "fermi_level_above_the_conduction_band_bottom_eV": {"300 K": [-0.07, 0.0, 0.11, 0.48], "600 K": [-0.19, -0.07, 0.09, 0.47], "900 K": [-0.34, -0.15, 0.05, 0.46]}, "conductivity_mass_in_electron_masses": {"300 K": [0.69, 0.69, 0.71, 0.86], "600 K": [0.71, 0.71, 0.73, 0.87], "900 K": [0.74, 0.74, 0.75, 0.89]}, "seebeck_mass_in_electron_masses": {"300 K": [0.68, 0.68, 0.69, 0.67], "600 K": [0.69, 0.69, 0.69, 0.69], "900 K": [0.69, 0.69, 0.7, 0.68]}, "highest_power_factor_over_relaxation_time_1e10_W_per_m_K2_s": {"300 K": null, "600 K": 9.4, "900 K": 17}, "doping_at_that_power_factor_per_cm3": {"300 K": null, "600 K": 1e+20, "900 K": 2e+20}, "seebeck_coefficient_at_that_power_factor_microvolt_per_K": {"300 K": null, "600 K": -132, "900 K": -138}, "gap_of_these_bands_eV": 3.54}, "structure": {"cell": {"a": 5.17, "c": 10.36}, "sites": [["Ag", "2a", 0, 0, 0], ["Ca", "2a", 0, 0, 0.3291], ["Sc", "2a", 0, 0, 0.6652], ["F", "4c", 0.1759, 0.1759, 0.5127], ["F", "4c", 0.196, 0.196, 0.8029], ["F", "4c", 0.2245, 0.2245, 0.1786]], "relaxed_in": "r²SCAN", "starting_structure": "a calculated one from the Alexandria database"}, "ground_state": {"method": "r²SCAN", "program": "dft", "energy_above_hull_meV_per_atom": 41, "magnetic_order": "none"}, "notes_on_the_results": {"notes": ["The bands have a gap of 3.54 eV, against a gap of 3.61 eV without spin–orbit coupling.", "Within 0.3 eV of their bottom, the conduction bands have minima at Γ (one valley).", "The sums count the calculated bands' states within 1.2 eV of the band edges, with BoltzTraP2's limit on the Fermi function's argument (fd._FD_XMAX) set to 60. For the second set, our script finds the mean squared velocity at each energy in bins of 0.005 meV, on up to eight randomly shifted k-meshes.", "BoltzTraP2 interpolated the bands from 188 k-points that symmetry leaves distinct, and misses further points near the edges by about 1 meV. The crystal's lattice planes lie up to 10.4 Å apart, so each k-point near a band edge was put on a line of 12 across the zone, at right angles to those planes. As a check, the sums were repeated with lines of half as many, and with a Fourier series that is smoother from one line to the next, each time with other random shifts. That changes the given tables of Seebeck coefficients and conductivities by 5% or less, with a coefficient's size taken as at least 86 μV/K and at most 500. Any that it changes by over 5%, or doesn't give, is null, as is an axis's coefficient wherever its conductivity is. So is any mass or power factor that rests on one, or itself changes by over 10%, or whose best doping isn't settled."]}, "run_times": {"this_property": ["r²SCAN+SOC single point with band energies, 3 runs (18 atoms, 75 k-points): from 7 s (bands at 3 k-points) to 39 s (bands at 24 k-points) on 16 vCPUs, summing to 79 s.", "r²SCAN+SOC single point with band energies (18 atoms, 75 k-points, bands at 124 k-points): 1.8 min on 16 vCPUs (Intel Xeon).", "BoltzTraP2, band interpolation and Boltzmann transport, 3 runs (18 atoms, 24 bands): from 28 s (188 irreducible k-points) to 33 s (106 irreducible k-points) on 4 vCPUs (AMD EPYC), summing to 92 s.", "BoltzTraP2, band interpolation and search for valleys (18 atoms, 24 bands, 70 irreducible k-points): 3 s on 4 vCPUs (AMD EPYC).", "Together these used 56 vCPU-minutes."]}}